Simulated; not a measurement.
{"formula": "TiPt", "space_group": "Pmma", "property": "vacancy", "of": {"defect": "Ti vacancy", "charge": 0}, "method": {"name": "r²SCAN supercell, relaxed in a fixed cell", "program": "dft", "known_error": "In 25 pure metals the vacancy's energy was 0.3 eV from the measured one on average and up to 1.1 eV off; no alloy or metallic compound was checked, and of magnetic compounds only two oxides, whose O vacancies were 0.3 and 0.9 eV too high."}, "notes": ["Those differ slightly, which adds to the error of any difference between the runs, and can by itself fail a check.", "The values leave out spin–orbit coupling.", "The remaining notes are on the crystal's structure and ground state.", "A real form can lie above another if it is made at high pressure or temperature. DFT can also misrank two forms, as r²SCAN puts rutile above anatase, and hcp Co above bcc."], "caution": "Some of these results are doubtful; see the notes after them.", "values": {"formation_energy_with_its_atom_put_in_its_element_eV": null, "element_as": null, "change_of_net_moment_muB": null}, "structure": {"cell": {"a": 4.594, "b": 2.774, "c": 4.854}, "sites": [["Ti", "2e", 0.25, 0, 0.1992], ["Pt", "2f", 0.25, 0.5, 0.687]], "relaxed_in": "r²SCAN", "starting_structure": "a calculated one from the Materials Project"}, "ground_state": {"method": "r²SCAN", "program": "dft", "energy_above_hull_meV_per_atom": 7, "magnetic_order": "antiferromagnetic", "kind_of_order_is_decided_in_this_method": false}, "notes_on_the_results": {"notes": ["Another defect let the crystal relax to a form that is 4 meV per atom lower, so the crystal may be unstable, though in a metal so small a gain may come from the sampling of k-points.", "Its energy isn't settled. It changes the moments of atoms over 5.1 Å away by up to 0.3 μB, so the supercell has left the crystal's magnetic state. In a supercell of 64 atoms that repeats every 10.7 Å, the calculation gave 2.22 eV for the vacancy, against ω-Ti (space group P6/mmm, lower in r²SCAN than its usual form). The cell's net moment changed by 1.69 μB. A lone vacancy's energy in this crystal may be very different, so nothing here counts as a value. A learned potential (PET-OMat) gave DFT its first guess.", "The remaining notes are on the crystal's structure and ground state.", "The crystal lies 7 meV per atom above another structure of this formula, one built by analogy in space group P2_1/m.", "The magnetic order is undecided, since the lowest states are too close to rank with confidence. DFT often gives a metal weak moments that the real one lacks, so this one's may not be real."]}, "run_times": {"this_property": ["The learned potential PET-OMat, relaxations of a supercell with a vacancy (63 atoms, 1 defect position): 32 s on 16 vCPUs (Intel Xeon).", "r²SCAN relaxation in a fixed cell (63 atoms, 16 k-points, spin-polarised, 5 steps): 33 min on 16 vCPUs (AMD EPYC).", "r²SCAN single point, 2 runs (spin-polarised): 19 s (8 atoms, 1,512 k-points) and 3.3 min (63 atoms, 16 k-points) on 16 vCPUs (AMD EPYC).", "r²SCAN single point (8 atoms, 128 k-points, spin-polarised): 13 s on 4 vCPUs (Intel Xeon).", "r²SCAN relaxation in a fixed cell, 2 runs (16 k-points, spin-polarised): 2.9 min (64 atoms, 4 steps) and 5.8 min (63 atoms, 7 steps) on 16 vCPUs (AMD EPYC).", "r²SCAN single point (63 atoms, 189 k-points, spin-polarised): 38 min on 32 vCPUs (AMD EPYC).", "Together these used 33 vCPU-hours.", "Its runs, timed or not, include those on the perfect crystal, but not any shared ones behind its element's energy."]}}